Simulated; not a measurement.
{"formula": "Ti4Cr2In5", "space_group": "P2/m", "property": "plasma frequency and Fermi velocity", "method": {"name": "r²SCAN", "program": "The DFT code and BoltzTraP2 26.3.1", "known_error": "In our tests on 28 metals, its plasma frequencies missed the measured ones by 13% in the median and were mostly too high, most of all in the magnets Fe and FeSn, at 1.7 and 2.6 times the measured."}, "notes": ["BoltzTraP2 interpolated the bands from 383 irreducible k-points. The sums over the Fermi surface are at 300 K, without spin–orbit coupling. The plasma frequency is Drude's, unscreened. All electrons are taken to have one mean free path λ, which isn't calculated. Correlations that make electrons heavier are left out.", "These are the figures of the magnetic order that is given, and can change much with that order.", "The remaining notes are on the crystal's structure and ground state.", "r²SCAN puts the magnetic metals Cr, Fe and Co too low in energy beside many of their compounds, so one that has been made can seem unstable, most of all where that element is among its competing phases.", "r²SCAN can give a metal moments that are too large, or that the real one lacks, and can choose the wrong order."], "values": {"plasma_frequency_eV": 2.33, "rms_fermi_velocity_1e5_m_per_s": 2.94, "resistivity_times_mean_free_path_1e-16_ohm_m2": 29.4, "lowest_plasma_frequency_eV": 1.2, "highest_plasma_frequency_eV": 3.53, "resistivity_times_mean_free_path_along_best_axis_1e-16_ohm_m2": 14.4, "resistivity_times_mean_free_path_along_worst_axis_1e-16_ohm_m2": 82.2}, "structure": {"cell": {"a": 7.527, "b": 3.051, "c": 9.125, "beta": 94.19}, "sites": [["Ti", "2m", 0.2921, 0, 0.5706], ["Ti", "2m", 0.3004, 0, 0.1476], ["Cr", "2n", 0.4196, 0.5, 0.3646], ["In", "1b", 0, 0.5, 0], ["In", "2n", 0.0418, 0.5, 0.3367], ["In", "2n", 0.3551, 0.5, 0.8638]], "relaxed_in": "r²SCAN", "starting_structure": "a calculated one from the Alexandria database"}, "ground_state": {"method": "r²SCAN", "program": "dft", "energy_above_hull_meV_per_atom": 111, "magnetic_order": "antiferromagnetic"}, "notes_on_the_results": {"notes": ["The plasma frequency is 3.53 eV along b, 1.57 at 3° from a and 1.20 at 3° from the normal to the ab plane, with a root mean square of 2.33. On their own k-mesh, these sums have 0.46 states per eV and atom at the Fermi level.", "The resistivity times λ is 14.4 × 10⁻¹⁶ Ω m² along b, 49.0 along a and 82.2 normal to the ab plane, with a harmonic mean of 29.4."]}, "run_times": {"this_property": ["r²SCAN single point with band energies, 5 runs (22 atoms, 220 k-points, spin-polarised): from 48 s (bands at 55 k-points) to 7.7 min (bands at 320 k-points) on 16 vCPUs, summing to 15 min.", "BoltzTraP2, band interpolation and Boltzmann transport, 3 runs (22 atoms): from 4 s (24 bands, 55 irreducible k-points) to 7 s (26 bands, 383 irreducible k-points) on 4 vCPUs (Intel Xeon), summing to 15 s.", "Together these used 4.0 vCPU-hours."]}}